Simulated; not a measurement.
{"formula": "LaNiIrO6", "space_group": "P312", "property": "orbital make-up of the electronic states", "method": {"name": "r²SCAN+U (U = 2.4 eV on Ni), with Löwdin's projections of the states", "program": "our DFT code", "known_error": "In our tests on eleven compounds of Cr to Ni, VASP's U, which acts on other orbitals than our DFT code's, gave the d states 1 to 9 points more of the valence edge, in one made the lowest empty state another band's, and moved the d states' centre up by up to 0.4 eV and the anion's p down by up to 0.6 in the five where those were compared, while another choice of orbitals often changes a share by 10 to 60% of itself."}, "notes": ["Our DFT code projects the states on free atoms' orbitals, made orthogonal by Löwdin's method, and our own script averages over energy, so counts and shares are approximate.", "A shell's centre is the mean energy of the middle 80% of its filled states, over all its element's atoms, and its marks are the means around their 10% and 90% points. Its count includes its share of the bonds, so a formally empty shell has one too.", "What a shell has below the lowest energy that is counted, as in the 2s bands of N, O and F, is left out, so its count can be short.", "Energies are from the valence-band top, and states are counted down to −12 eV. A shell may have gaps between its marks, so its centre is a mean and needn't be a level. Weight in a distant band can pull a mark far out, and the centre too.", "The U lowers the filled states of the shell that it acts on and raises the empty ones, so these figures depend on its size.", "The shares of the highest filled and the lowest empty state are means over any states that are degenerate with them. Those within 0.3 eV can differ, since a flatter band nearby can outweigh that state.", "The rest of the states lies in shells that aren't named, such as most elements' outer s, or in no orbital, as between the atoms. Most metals' empty p shells aren't projected on, so their neighbours' counts and shares take in part of that weight.", "The d shell of La is wide enough to take in part of the neighbours' states, so its weight in the filled states can be too high.", "The f shell of La is empty in the free atom, so its count is mixed in from other states, and its weight in the filled states depends much on the projection.", "These states are calculated without spin–orbit coupling, which would split Ir 5d.", "The remaining notes are on the crystal's structure and ground state.", "With spin–orbit coupling a gap in r²SCAN+U is usually too narrow, so it needn't be nearer the real one than the gap without.", "The magnetic orders were compared without spin–orbit coupling, which is strong on Ir, and can change which is lowest.", "r²SCAN+U can choose the wrong magnetic order, or give one to a crystal that really has none."], "caution": "The crystal's structure or ground state is in some doubt; see the notes after the results.", "values": {"filled_shells": {"La 5d": {"electrons_per_atom": 1.0, "centre_eV": -3.5, "lower_mark_eV": -6.4, "upper_mark_eV": -0.9}, "La 4f": {"electrons_per_atom": 0.2, "centre_eV": -2.28, "lower_mark_eV": -5.3, "upper_mark_eV": -0.3}, "Ni 3d": {"electrons_per_atom": 8.0, "centre_eV": -3.41, "lower_mark_eV": -5.8, "upper_mark_eV": -1.2}, "Ir 5d": {"electrons_per_atom": 6.0, "centre_eV": -4.9, "lower_mark_eV": -6.7, "upper_mark_eV": -0.3}, "O 2p": {"electrons_per_atom": 4.8, "centre_eV": -3.11, "lower_mark_eV": -6.2, "upper_mark_eV": -0.8}}, "shares_within_0.3_eV_of_the_valence_band_top_percent": {"O 2p": 61, "Ir 5d": 25, "Ni 3d": 9, "La 5d": 2, "La 4f": 1, "the rest": 3}, "shares_within_0.3_eV_of_the_conduction_band_bottom_percent": {"O 2p": 47, "Ir 5d": 29, "Ni 3d": 16, "La 5d": 3, "La 4f": 1, "the rest": 3}, "shares_of_the_highest_filled_state_percent": {"O 2p": 60, "Ir 5d": 33, "La 4f": 2, "Ni 3d": 2, "La 5d": 1, "the rest": 2}, "shares_of_the_lowest_empty_state_percent": {"Ir 5d": 44, "O 2p": 40, "Ni 3d": 8, "La 5d": 5, "La 4f": 1, "the rest": 3}}, "structure": {"cell": {"a": 5.102, "c": 5.193}, "sites": [["La", "1a", 0, 0, 0], ["Ni", "1d", "1/3", "2/3", 0.5], ["Ir", "1f", "2/3", "1/3", 0.5], ["O", "6l", 0.3718, 0.0044, 0.7056]], "relaxed_in": "r²SCAN+U (U = 2.4 eV on Ni)", "starting_structure": "a calculated one from the Alexandria database"}, "ground_state": {"method": "r²SCAN+U", "program": "our DFT code", "energy_above_hull_meV_per_atom": 42, "magnetic_order": "antiferromagnetic", "kind_of_order_is_decided_in_this_method": false}, "notes_on_the_results": {"notes": ["The remaining notes are on the crystal's structure and ground state.", "The magnetic order is undecided, since the states that were compared may fill their orbitals differently.", "In its magnetic order, a distortion strains the crystal by up to 1.6% and shifts atoms by up to 0.06 Å, which is averaged out in the structure that is given.", "The electrons with a U may settle in several states, and this is the lowest that a search found in this cell.", "The crystal has moments on Ir, which has no U, and in our tests on such compounds the gap in r²SCAN+U was typically a third of HSE06's."]}, "run_times": {"this_property": ["Our DFT code, r²SCAN+U single point with density of states (18 atoms, 144 k-points, 847-point k-mesh for the density of states, spin-polarised): 1.9 min on 16 vCPUs (AMD EPYC)."]}}